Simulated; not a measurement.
{"formula": "RbReCl6", "space_group": "R-3", "property": "relaxed structure and formation energy", "method": {"name": "r²SCAN+rVV10", "program": "dft"}, "notes": ["The values with spin–orbit coupling rest on a further run, with no atom moved and the spins started along c. All the others leave it out.", "The hull is built from a list of measured and predicted phases of these elements, in the same method. Most of those were relaxed by a learned potential and then loosely by DFT, which in a few left the potential's cell as it was.", "In our tests the cohesive energies of 22 transition metals missed by 0.4 eV per atom on average, and a compound carries its elements' errors in proportion.", "The states at the Fermi level are averaged over about 0.1 eV.", "The formation energy is relative to bcc Rb, hcp Re and Cl₂ molecules.", "Without a U, r²SCAN+rVV10 can turn an insulating oxide or halide with moments into a metal.", "The magnetic orders were compared without spin–orbit coupling, which is strong on Re, and can change which is lowest.", "r²SCAN+rVV10 can give a metal moments that are too large, or that the real one lacks, and can choose the wrong order."], "caution": "Some of these results are doubtful; see the notes after them.", "structure": {"cell": {"a": 9.151, "c": 8.463}, "sites": [["Rb", "3a", 0, 0, 0], ["Re", "3b", 0, 0, 0.5], ["Cl", "18f", 0.0525, 0.2272, 0.659]], "relaxed_in": "r²SCAN+rVV10", "before_relaxation": {"source": "a calculated one, made by putting other elements into a structure from the Materials Project or the Crystallography Open Database and relaxing it with the learned potential PET-OMat", "space_group": "R-3", "cell": {"a": 9.768, "c": 8.696}, "sites": [["Rb", "3a", 0, 0, 0], ["Re", "3b", 0, 0, 0.5], ["Cl", "18f", 0.0707, 0.22, 0.6556]]}}, "values": {"formation_energy_eV_per_atom": -1.287, "energy_above_hull_meV_per_atom": 9, "cohesive_energy_eV_per_atom": 3.37, "band_gap_eV": 0.0, "states_at_fermi_level_per_eV_per_atom": 0.42, "unenhanced_sommerfeld_coefficient_mJ_per_K2_per_mol_of_atoms": 0.99, "density_g_per_cm3": 3.93, "volume_Å3_per_atom": 25.57, "magnetic_order": "ferromagnetic", "kind_of_order_is_decided_in_this_method": true, "net_moment_μB_per_formula_unit": 2.0, "formation_energy_with_spin_orbit_eV_per_atom": -1.284, "band_gap_with_spin_orbit_eV": 0.0, "states_at_fermi_level_with_spin_orbit_per_eV_per_atom": 0.32, "dimensions_of_bonding": 3, "is_polar": false, "nearest_neighbours_Å": {"Re–Cl": 2.32, "Rb–Cl": 3.45}, "neighbours": {"Rb": "12 Cl (6 at 3.45 and 6 at 3.53 Å) [RbCl₁₂ cuboctahedron]", "Re": "6 Cl at 2.32 Å [ReCl₆ octahedron]", "Cl": "1 Re at 2.32 Å and 2 Rb at 3.45 and 3.53 Å"}, "lowest_mixture_of_other_formulas": [{"formula": "Rb2ReCl6", "space_group": "Fm-3m", "share_of_atoms": 0.562, "formation_energy_eV_per_atom": -1.675, "structure_is_by_analogy": true}, {"formula": "ReCl6", "space_group": "R-3", "share_of_atoms": 0.438, "formation_energy_eV_per_atom": -0.808, "structure_is_from": "the Materials Project"}], "energy_above_that_mixture_meV_per_atom": 9}, "notes_on_the_results": {"notes": ["DFT reaches this structure both by itself and after a learned potential has taken the relaxation's first steps. No distortion of lower symmetry was looked for, except any that an order of spins or orbitals brings, so the crystal may be unstable against one.", "Another structure of this formula, one from Alexandria in space group C2/c, lies 8 meV per atom below the crystal. That structure has a formation energy of −1.295 eV per atom and 25.4 Å³ per atom, and is listed with 16 atoms in its primitive cell. On its own mesh of k-points, that structure's gap is zero in r²SCAN+rVV10 (a full calculation may find another magnetic order, and a gap that differs by about 1 eV).", "The Re ions lie on a symmetry axis and, by a rough count from the net moment, may have their d level partly filled. Uniform strains that split it led to no clearly lower state, but no run started from a Jahn–Teller distortion that alternates from ion to ion. So r²SCAN+rVV10 could have missed a gap that needs such a distortion, or an order of the orbitals or charges."], "on_the_method": {"known_error": "On compounds with a large volume per atom in our tests, it missed measured formation enthalpies by 0.06 eV per atom and volumes by 1.7% on average. Its competing phases and elements may have used any of our builds. Put on one zero, their energies agreed within 0.13 meV per atom in nine of ten, but about one magnetic run in fifty ended in another state."}}, "run_times": {"relaxation_and_ground_state": ["r²SCAN+rVV10 single point, 6 runs (8 atoms): from 8 s (162 k-points, light settings) to 30 s (162 k-points, spin-polarised, light settings) on 4 vCPUs (Intel Xeon), summing to 97 s.", "r²SCAN+rVV10 single point, 11 runs (spin-polarised): from 6 s (16 atoms, 81 k-points, light settings) to 1.7 min (32 atoms, 256 k-points) on 16 vCPUs, summing to 4.1 min.", "r²SCAN+rVV10 relaxation, 4 runs (spin-polarised): from 6 s (8 atoms, 100 k-points, 2 steps) to 58 s (16 atoms, 140 k-points, 6 steps) on 16 vCPUs, summing to 81 s.", "r²SCAN+rVV10 single point with band energies, 2 runs (8 atoms, 1,024 k-points, spin-polarised): 14 s (bands at 70 k-points) and 17 s (bands at 250 k-points) on 16 vCPUs (AMD EPYC).", "r²SCAN+rVV10 single point with density of states (8 atoms, 100 k-points, 800-point k-mesh for the density of states, spin-polarised): 9 s on 16 vCPUs (AMD EPYC).", "r²SCAN+rVV10+SOC single point with density of states (8 atoms, 100 k-points, 800-point k-mesh for the density of states): 23 s on 16 vCPUs (AMD EPYC).", "Together these used 1.8 vCPU-hours."]}}